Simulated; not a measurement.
{"formula": "Bi6SnTe10", "space_group": "R-3m", "property": "surface energy and band edges", "of": {"face": "(0 0 0 1)", "termination": "Te, with Bi at 1.71 Å, Te at 3.75 Å, Bi at 5.78 Å, Te at 7.49 Å, Te at 10.44 Å, Bi at 12.14 Å, Te at 14.20 Å and Sn at 16.05 Å beneath it as cut"}, "method": {"name": "r²SCAN+rVV10 on a slab, with HSE06 for the band edges that are marked so", "program": "dft", "known_error": "In our tests on ten faces, ionisation energies were on average 0.4 eV off in HSE06 and 0.8 in r²SCAN, and up to 1.1 and 1.7 too low (MgO), and seven faces' affinities 0.3 and 0.4 eV off on average, and up to 0.9 and 1.2; the surface energy is untested."}, "notes": ["Layers, chains or molecules can stay where the learned potential left them, with forces under the limit, so the outer atoms' moves are unsure.", "The cut breaks no bond between nearest neighbours.", "The slab is bare and stoichiometric. A learned potential (PET-OMat) chose its cut and starting positions, from which r²SCAN+rVV10 relaxed it, with its middle held. A reconstruction may have been missed.", "The remaining notes are on the crystal's structure and ground state.", "The ground state's band edges weren't searched for again with spin–orbit coupling, so its gap with that may be too wide. The ground state's two gaps alone don't show whether spin–orbit coupling has inverted the bands.", "Without spin–orbit coupling, the gap in r²SCAN+rVV10 of a compound of Pb, Bi or Po can be far wider than the real one, as it is in PbTe and Bi₂Te₃.", "With spin–orbit coupling a gap in r²SCAN+rVV10 is usually too narrow, unless the bands are inverted, so it needn't be nearer the real one than the gap without."], "caution": "Some of these results are doubtful; see the notes after them.", "values": {"surface_energy_J_per_m2": 0.16, "cleavage_energy_meV_per_A2": 19.8, "ionisation_energy_eV": 5.1, "electron_affinity_eV": 4.45, "ionisation_energy_hse06_eV": 5.2, "electron_affinity_hse06_eV": 4.4, "gap_at_face_eV": 0.65, "tensile_surface_stress_averaged_over_directions_N_per_m": 0.2, "outer_atoms_move_out_from_slab_middle_A": {"Te": 0.01}}, "structure": {"cell": {"a": 4.403, "c": 105.11}, "sites": [["Bi", "6c", 0, 0, 0.2356], ["Bi", "6c", 0, 0, 0.2961], ["Bi", "6c", 0, 0, 0.4698], ["Sn", "3a", 0, 0, 0], ["Te", "6c", 0, 0, 0.0534], ["Te", "6c", 0, 0, 0.1171], ["Te", "6c", 0, 0, 0.1806], ["Te", "6c", 0, 0, 0.351], ["Te", "6c", 0, 0, 0.4148]], "relaxed_in": "r²SCAN+rVV10", "starting_structure": "a guess, made by putting other elements into another crystal's structure, and relaxing or resizing it with learned potentials", "slab": {"atoms": 34, "thickness_A": 70.1, "surface_cell": {"a": 4.4, "b": 4.4, "gamma": 120.0}}}, "ground_state": {"method": "r²SCAN+rVV10", "program": "dft", "energy_above_hull_meV_per_atom": 0, "magnetic_order": "none"}, "notes_on_the_results": {"notes": ["The values leave out spin–orbit coupling, which takes the crystal's gap from 0.65 to 0.09 eV, and can move both band edges. If it inverts the bands, the real face may have states that cross the gap."]}, "run_times": {"this_property": ["The learned potential PET-OMat, first guess at the structure, which DFT may not use (17 atoms): 12 s on 4 vCPUs (Intel Xeon).", "The learned potential PET-OMat, screening and relaxations of candidate slabs, 2 runs: 3.2 min (at most 173 atoms, 1 face) and 7.3 min (at most 128 atoms, 16 faces) on 16 vCPUs (Intel Xeon).", "r²SCAN+rVV10 relaxation in a fixed cell, 2 runs (25 k-points, cell with vacuum): 15 s (34 atoms, 2 steps) and 20 s (17 atoms, 4 steps) on 16 vCPUs.", "r²SCAN+rVV10 single point, 3 runs (17 atoms): from 23 s (16 k-points, cell with vacuum) to 33 s (49 k-points) on 4 vCPUs (Intel Xeon), summing to 85 s.", "r²SCAN+rVV10 single point (34 atoms, 49 k-points, cell with vacuum): 30 s on 16 vCPUs (Intel Xeon).", "r²SCAN+rVV10 single point with band energies (34 atoms, 49 k-points, bands at 16 k-points, cell with vacuum): 31 s on 16 vCPUs (AMD EPYC).", "r²SCAN+rVV10 single point with band energies (17 atoms, 49 k-points, bands at 1 k-point): 41 s on 4 vCPUs (Intel Xeon).", "HSE06 single point with band energies (17 atoms, 49 k-points, bands at 7 k-points): 44 s on 32 vCPUs (AMD EPYC).", "HSE06 single point (17 atoms, 16 k-points, cell with vacuum): 58 s on 16 vCPUs (Intel Xeon).", "Together these used 4.0 vCPU-hours."]}}